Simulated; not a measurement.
{"formula": "Ge2Sb2Te5", "space_group": "P-3m1", "property": "vacancy", "of": {"defect": "Ge vacancy", "charge": 0}, "method": {"name": "r²SCAN+rVV10 supercell, relaxed in a fixed cell", "program": "dft", "known_error": "In 25 pure metals the vacancy's energy was 0.3 eV from the measured one on average and up to 1.1 eV off, and five vacancies other than O's in compounds with a gap were 0.2 to 1.1 eV too low; no alloy or metallic compound was checked, and of magnetic compounds only two oxides, whose O vacancies were 0.3 and 0.9 eV too high."}, "notes": ["Only the neutral defect was calculated, though in a crystal with a gap a charged one may cost less.", "The values leave out spin–orbit coupling.", "The remaining notes are on the crystal's structure and ground state.", "A crystal with this formula and space group has been made, but this one began from another, predicted structure, and needn't have the same arrangement of atoms.", "Without spin–orbit coupling, a narrow gap in r²SCAN+rVV10 of a compound of Sb, Te, Hg or Tl can be too wide as well as too narrow.", "With spin–orbit coupling a gap in r²SCAN+rVV10 is usually too narrow, so it needn't be nearer the real one than the gap without."], "structure": {"cell": {"a": 4.246, "c": 17.214}, "sites": [["Ge", "2d", "1/3", "2/3", 0.0993], ["Sb", "2c", 0, 0, 0.3134], ["Te", "1a", 0, 0, 0], ["Te", "2d", "1/3", "2/3", 0.4126], ["Te", "2d", "1/3", "2/3", 0.8038]], "relaxed_in": "r²SCAN+rVV10", "starting_structure": "a calculated one from the Materials Project"}, "values": {"formation_energy_with_its_atom_put_in_its_element_eV": null, "element_as": null, "change_of_net_moment_muB": null}, "ground_state": {"method": "r²SCAN+rVV10", "program": "dft", "energy_above_hull_meV_per_atom": 17, "magnetic_order": "none"}, "notes_on_the_results": {"notes": ["Its energy isn't settled. The electrons or holes that it frees crowd the bands of so small a supercell, which can make its energy far too high. In a supercell of 63 atoms that repeats every 11.2 Å, the calculation gave −0.32 eV for the vacancy, against Ge (space group Fd-3m). That is after 0.68 eV was taken off, by an estimate, for electrons or holes that crowd the bands. The vacancy is set against the supercell relaxed without it, which lies 0.05 eV under the undistorted crystal. A lone vacancy's energy in this crystal may be very different, so nothing here counts as a value. A learned potential (PET-OMat) gave DFT its first guess. Three further starting structures for DFT had a new bond between two of the vacancy's anions. One of those gave the lowest form, though those anions moved apart again. Its lead over the other forms may include the crystal's own gain."]}, "run_times": {"this_property": ["The learned potential PET-OMat, relaxations of a supercell with a vacancy (62 atoms, 1 defect position): 41 s on 16 vCPUs (AMD EPYC).", "r²SCAN+rVV10 relaxation in a fixed cell, 5 runs (9 k-points): from 62 s (62 atoms, 6 steps) to 3.3 min (62 atoms, 11 steps) on 16 vCPUs (AMD EPYC), summing to 11 min.", "r²SCAN+rVV10 single point, 12 runs: from 40 s (62 atoms, 9 k-points) to 2.1 min (62 atoms, 9 k-points, spin-polarised) on 16 vCPUs (AMD EPYC), summing to 19 min.", "r²SCAN+rVV10 single point, 2 runs (9 atoms): 11 s (63 k-points) and 19 s (168 k-points) on 4 vCPUs (AMD EPYC).", "Together these used 8.2 vCPU-hours.", "Its runs, timed or not, include those on the perfect crystal, but not any shared ones behind its element's energy."]}}